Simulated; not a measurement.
{"formula": "Zr3NiIr2Al3", "space_group": "P-62m", "property": "plasma frequency and Fermi velocity", "method": {"name": "r²SCAN", "program": "The DFT code and BoltzTraP2 26.3.1", "known_error": "In our tests on 28 metals, its plasma frequencies missed the measured ones by 13% in the median and were mostly too high, most of all in the magnets Fe and FeSn, at 1.7 and 2.6 times the measured."}, "notes": ["BoltzTraP2 interpolated the bands from 120 irreducible k-points. The sums over the Fermi surface are at 300 K, without spin–orbit coupling. The plasma frequency is Drude's, unscreened. All electrons are taken to have one mean free path λ, which isn't calculated. Correlations that make electrons heavier are left out."], "values": {"plasma_frequency_eV": 3.52, "rms_fermi_velocity_1e5_m_per_s": 4.31, "resistivity_times_mean_free_path_1e-16_ohm_m2": 19.0, "lowest_plasma_frequency_eV": 1.69, "highest_plasma_frequency_eV": 5.62, "resistivity_times_mean_free_path_along_best_axis_1e-16_ohm_m2": 7.95, "resistivity_times_mean_free_path_along_worst_axis_1e-16_ohm_m2": 62.4}, "structure": {"cell": {"a": 7.117, "c": 3.452}, "sites": [["Zr", "3f", 0.404, 0, 0], ["Ni", "1a", 0, 0, 0], ["Ir", "2d", "1/3", "2/3", 0.5], ["Al", "3g", 0.7535, 0, 0.5]], "relaxed_in": "r²SCAN", "starting_structure": "a calculated one from the Open Quantum Materials Database"}, "ground_state": {"method": "r²SCAN", "program": "dft", "energy_above_hull_meV_per_atom": 12, "magnetic_order": "none"}, "notes_on_the_results": {"notes": ["The plasma frequency is 1.69 eV in the ab plane and 5.62 along c, with a root mean square of 3.52. On their own k-mesh, these sums have 0.43 states per eV and atom at the Fermi level.", "The resistivity times λ is 62.4 × 10⁻¹⁶ Ω m² in the ab plane and 7.95 along c, with a harmonic mean of 19.0."]}, "run_times": {"this_property": ["r²SCAN single point with band energies, 2 runs (9 atoms, 432 k-points): 19 s (bands at 64 k-points) and 20 s (bands at 120 k-points) on 4 vCPUs (AMD EPYC).", "r²SCAN single point with band energies (9 atoms, 432 k-points, bands at 320 k-points): 13 s on 16 vCPUs (AMD EPYC).", "BoltzTraP2, band interpolation and Boltzmann transport, 2 runs (9 atoms, 6 bands): 5 s (64 irreducible k-points) and 5 s (120 irreducible k-points) on 4 vCPUs (AMD EPYC).", "Together these used 6.7 vCPU-minutes."]}}